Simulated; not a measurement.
{"formula": "MgPd4Au4", "space_group": "I4/mmm", "property": "relaxed structure and formation energy", "method": {"name": "r²SCAN", "program": "dft", "known_error": "On alloys and other crystals with few anions or none in our tests, it missed measured formation enthalpies by 0.05 eV per atom and volumes by 1.5% on average. Its competing phases and elements may have used any of our builds. Put on one zero, their energies agreed within 0.13 meV per atom in nine of ten, but about one magnetic run in fifty ended in another state."}, "notes": ["A learned potential took the relaxation's first steps, and DFT finished it. No distortion of lower symmetry was looked for, except any that an order of spins or orbitals brings, so the crystal may be unstable against one.", "The values with spin–orbit coupling rest on a further run, with no atom moved. All the others leave it out.", "The hull is built from a list of measured and predicted phases of these elements, in the same method. Most of those were relaxed by a learned potential and then loosely by DFT, which in a few left the potential's cell as it was.", "In our tests the cohesive energies of 22 transition metals missed by 0.4 eV per atom on average, and a compound carries its elements' errors in proportion.", "The states at the Fermi level are averaged over about 0.1 eV.", "The formation energy is relative to hcp Mg, fcc Pd (ferromagnetic in r²SCAN, unlike the real metal; the moments lower that metal by about 10 meV per Pd atom) and fcc Au.", "Our list of phases has no other structure of this formula, so none was compared."], "values": {"formation_energy_eV_per_atom": -0.302, "energy_above_hull_meV_per_atom": 10, "cohesive_energy_eV_per_atom": 3.84, "band_gap_eV": 0.0, "states_at_fermi_level_per_eV_per_atom": 0.32, "unenhanced_sommerfeld_coefficient_mJ_per_K2_per_mol_of_atoms": 0.76, "density_g_per_cm3": 14.17, "volume_Å3_per_atom": 16.12, "magnetic_order": "none", "formation_energy_with_spin_orbit_eV_per_atom": -0.309, "band_gap_with_spin_orbit_eV": 0.0, "states_at_fermi_level_with_spin_orbit_per_eV_per_atom": 0.33, "dimensions_of_bonding": 3, "is_polar": false, "nearest_neighbours_Å": {"Au–Au": 2.81, "Mg–Pd": 2.81}, "neighbours": {"Mg": "4 Pd at 2.81 Å and 8 Au at 2.85 Å [cuboctahedron]", "Pd": "1 Mg at 2.81 Å, 6 Au (2 at 2.81 and 4 at 2.85 Å) and 5 Pd (1 at 2.81 and 4 at 2.85 Å) [cuboctahedron]", "Au": "4 Au (2 at 2.81 and 2 at 2.85 Å), 6 Pd (2 at 2.81 and 4 at 2.85 Å) and 2 Mg at 2.85 Å [cuboctahedron]"}, "lowest_mixture_of_other_formulas": [{"formula": "MgPd3Au2", "space_group": "Cmmm", "share_of_atoms": 0.588, "formation_energy_eV_per_atom": -0.414, "structure_is_by_analogy": true}, {"formula": "Pd4Au7", "space_group": "P-1", "share_of_atoms": 0.359, "formation_energy_eV_per_atom": -0.107, "structure_is_by_analogy": true}, {"formula": "Mg2Pd3Au3", "space_group": "Pmmm", "share_of_atoms": 0.052, "formation_energy_eV_per_atom": -0.554, "structure_is_from": "OQMD"}], "energy_above_that_mixture_meV_per_atom": 10}, "structure": {"cell": {"a": 8.437, "c": 4.076}, "sites": [["Mg", "2a", 0, 0, 0], ["Pd", "8i", 0.3333, 0, 0], ["Au", "8h", 0.3333, 0.3333, 0]], "relaxed_in": "r²SCAN", "before_relaxation": {"source": "a calculated one from the Alexandria database", "space_group": "I4/mmm", "cell": {"a": 8.532, "c": 4.107}, "sites": [["Mg", "2a", 0, 0, 0], ["Pd", "8i", 0.3337, 0, 0], ["Au", "8h", 0.3333, 0.3333, 0]]}}, "notes_on_the_results": {"notes": ["The relaxed crystal is itself among the listed phases, one from Alexandria.", "No lower state came from starting with parallel spins."]}, "run_times": {"relaxation_and_ground_state": ["The learned potential PET-MAD, first guess at the structure, which DFT may not use (9 atoms): 11 s on 4 vCPUs (AMD EPYC).", "r²SCAN single point, 5 runs (9 atoms): from 6 s (320 k-points, light settings) to 34 s (648 k-points) on 4 vCPUs, summing to 74 s.", "r²SCAN relaxation (9 atoms, 320 k-points, 5 steps): 27 s on 4 vCPUs (Intel Xeon Platinum 8488C).", "r²SCAN single point with band energies (9 atoms, 320 k-points, bands at 150 k-points): 38 s on 4 vCPUs (Intel Xeon Platinum 8488C).", "r²SCAN single point with density of states (9 atoms, 192 k-points, 1,536-point k-mesh for the density of states): 22 s on 4 vCPUs (AMD EPYC).", "r²SCAN+SOC single point with density of states (9 atoms, 192 k-points, 1,536-point k-mesh for the density of states): 3 s on one H100 GPU.", "Together these used 11 vCPU-minutes and 3 s of an H100."]}}